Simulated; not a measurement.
{"formula": "Sr2Ca(AsO4)2", "space_group": "R-3m", "property": "Bader charges", "method": {"name": "r²SCAN, with Bader's analysis of the density", "program": "our DFT code", "known_error": "In our tests on over 100 crystals, our DFT code's and VASP's mean charges of an element differed by 0.01 e in the median, and by about 0.3 e at most, in perchlorates, where our DFT code's match a calculation with all the electrons."}, "notes": ["A Bader charge is not an oxidation state: in a salt it's usually smaller, and in an alloy it also counts how the atoms share the space.", "Our own script averages the atoms' charges, and gives any maximum of the density on a bond between two like atoms of a non-metal or metalloid to those atoms.", "The remaining notes are on the crystal's structure and ground state.", "The gap in r²SCAN is typically 20 to 30% too narrow, by our tests."], "structure": {"cell": {"a": 5.554, "c": 19.77}, "sites": [["Sr", "6c", 0, 0, 0.2015], ["Ca", "3a", 0, 0, 0], ["As", "6c", 0, 0, 0.4035], ["O", "6c", 0, 0, 0.3193], ["O", "18h", 0.1669, 0.8331, 0.0982]], "relaxed_in": "r²SCAN", "starting_structure": "a calculated one, made by putting other elements into a structure from the Materials Project or the Crystallography Open Database and relaxing it with the learned potential PET-OMat"}, "values": {"mean_charges_e": {"Sr": 1.66, "Ca": 1.69, "As": 2.81, "O": -1.33}, "mean_basin_volumes_Å3": {"Sr": 15.9, "Ca": 13.0, "As": 7.3, "O": 14.6}}, "ground_state": {"method": "r²SCAN", "program": "our DFT code", "energy_above_hull_meV_per_atom": 18, "magnetic_order": "none"}, "run_times": {"this_property": ["Our DFT code, r²SCAN single point with Bader charges (13 atoms, 245 k-points): 13 s on 4 vCPUs (AMD EPYC)."]}}